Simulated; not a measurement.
{"formula": "Ni2InSeS2", "space_group": "Cc", "property": "refractive index and optical absorption", "method": {"name": "r²SCAN by independent particles, moved to HSE06's gap, without excitons, local fields, phonons or spin–orbit coupling", "program": "dft", "known_error": "We have no test on magnets, and in our tests on 54 other crystals with direct gaps over 1.2 eV, it missed the refractive index measured below the gap by 3% on average."}, "notes": ["Spin–orbit coupling, which is left out, may change the gap and this spectrum.", "HSE06 can open a false gap in a magnetic chalcogenide, pnictide or intermetallic compound of V, Cr, Fe, Co or Ni that is really a metal, or make a real gap far too wide: in one of our tests three times the measured one.", "The onsets share the error of HSE06's gap. In our tests on 44 magnetic insulators of 3d metals, HSE06 missed the measured gap, mostly an edge of absorption, by 0.7 eV on average, and was usually too wide.", "Coordinates of k are in the reciprocal axes of the conventional cell.", "The remaining notes are on the crystal's structure and ground state.", "r²SCAN's large moments can open a gap in a chalcogenide or pnictide of Fe, Co or Ni that is really a metal, as FeSe is, though a real gap may also be over twice as wide.", "r²SCAN can choose the wrong magnetic order, or give one to a crystal that really has none."], "caution": "Some of these results are doubtful; see the notes after them.", "values": {"refractive_index_at_long_wavelengths": 3.69, "electronic_permittivity": 13.6, "refractive_index_at_589_nm": 3.5, "refractive_index_at_589_nm_by_polarisation": {"at 6° from a": 3.79, "along b": 3.2, "nearly perpendicular to the ab plane": 3.8}, "birefringence_at_long_wavelengths": 0.522, "birefringence_at_589_nm": 0.603, "abbe_number": null, "onset_of_direct_absorption_at_1_per_μm_eV": 1.48, "onset_above_band_gap_eV": 0.13, "onset_of_direct_absorption_at_10_per_μm_eV": 1.61, "direct_absorption_at_589_nm_per_μm": 63, "efficiency_of_an_ideal_solar_cell_0.5_μm_thick_by_direct_absorption_percent": 28.6}, "structure": {"cell": {"a": 6.683, "b": 11.584, "c": 6.551, "beta": 106.7}, "sites": [["Ni", "4a", 0, 0.0901, 0], ["Ni", "4a", 0.0003, 0.2535, 0.4513], ["In", "4a", 0.497, 0.0911, 0.4771], ["Se", "4a", 0.4012, 0.4114, 0.1204], ["S", "4a", 0.3527, 0.0966, 0.0764], ["S", "4a", 0.3421, 0.2629, 0.6039]], "relaxed_in": "r²SCAN", "starting_structure": "a calculated one from the Open Quantum Materials Database"}, "ground_state": {"method": "r²SCAN", "program": "dft", "energy_above_hull_meV_per_atom": 88, "magnetic_order": "antiferromagnetic"}, "notes_on_the_results": {"notes": ["Every transition is moved up by 1.27 eV, which makes the least direct gap 1.48 eV, as in HSE06. The band gap in HSE06 is 1.36 eV, and without phonons nothing is absorbed between the two.", "The transition across r²SCAN's least direct gap, at a point near k = (0.04, 0.87, −0.06), is forbidden or nearly so: its Kane energy 2|p|²/m is under 0.01 eV. No transition at that point up to 3.0 eV higher has a mean Kane energy of 1 eV.", "Up to 8 eV, the mean ε₂, smoothed by 0.1 eV, has peaks of 28 at 1.8 eV and 7.4 at 7.1 eV.", "Light of 589 nm lies above the direct gap, so the index there is the real part of a complex one, which we haven't tested and which can change fast with the wavelength. The mean index doesn't rise from 656 nm to 486, where it is 4.46 and 1.95, so it has no Abbe number.", "Sunlight (AM1.5G) offers 34.5 mA/cm² above the band gap of 1.36 eV, of which a film 500 nm thick on a mirror, with no reflection at its front, absorbs 29.4 by direct transitions. With only the radiative loss of a perfect absorber with that gap, a film's efficiency would be 28.6%. That is as uncertain as the absorption near the edge.", "The shift exceeds the gap that it corrects, so the strength of the absorption near the edge is uncertain. Where that absorption is strong, the index is uncertain too, even at long wavelengths. In a magnet one shift for all transitions is crude, and those within an ion's own shell, which colour many such crystals, are missing.", "The remaining notes are on the crystal's structure and ground state.", "Against the structure on which the magnetic orders were first compared, the lowest one's relaxation strains the crystal by up to 1.5% and shifts atoms by up to 0.15 Å."]}, "run_times": {"this_property": ["HSE06 single point with band energies (12 atoms, 30 k-points, bands at 6 k-points, spin-polarised): 71 s on 16 vCPUs (AMD EPYC).", "r²SCAN single point with independent-particle optics (12 atoms, 420 k-points, 210-point k-mesh for the optics, 144 bands, k·p interpolation between the k-points, spin-polarised): 3.7 min on 16 vCPUs (AMD EPYC).", "r²SCAN single point with independent-particle optics (12 atoms, 420 k-points, 1 k-point for the optics, 36 empty bands, spin-polarised): 5.7 min on 16 vCPUs (AMD EPYC).", "Together these used 2.8 vCPU-hours."]}}